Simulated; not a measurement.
{"formula": "V3GeC", "space_group": "Cmcm", "property": "phonon spectrum", "method": {"name": "harmonic phonons by finite displacements in r²SCAN", "program": "The DFT code for the forces and phonopy 4.13 for the interpolation, with our own scripts for the force constants and sums", "known_error": "In our tests on crystals that r²SCAN makes metals without moments, the entropy at 298 K was typically 2% from the measured one and at worst 13% too low (13 crystals), the highest optical frequency at Γ, without any longitudinal shift, typically 4% and at worst 14% (14), and the zone's boundary wasn't tested."}, "notes": ["The force constants are from frozen waves at 14 distinct wavevectors, on a superlattice that is at least 12 Å across.", "The electrons are smeared by 0.15 eV, which weakens any anomaly that comes from the Fermi surface.", "The sums over the modes are given whether or not the crystal survives to each temperature, and leave out anharmonicity, thermal expansion and the electrons' part.", "The k-points can move a metal's low modes far: in our tests a denser mesh raised one by half in one metal, and made a large imaginary one real in another.", "An instability that the Fermi surface causes between the calculated wavevectors could be missed, as could a weak one to a uniform strain.", "The Debye temperature is that of a Debye spectrum with the same mean frequency, and can lie far from the usual one, which rests on the sound waves.", "The dispersion's lines are in the reciprocal axes of the conventional cell, and run from Γ up to the wave that doubles the primitive cell. A point with * is interpolated, which is least sure for the lowest branches, and can make a real mode imaginary.", "Wavevectors q are in the reciprocal axes of the conventional cell. After ≡ comes the shortest equivalent one."], "structure": {"cell": {"a": 3.058, "b": 9.949, "c": 7.819}, "sites": [["V", "4c", 0, 0.0413, 0.25], ["V", "8f", 0, 0.3702, 0.0484], ["Ge", "4c", 0, 0.7438, 0.25], ["C", "4a", 0, 0, 0]], "relaxed_in": "r²SCAN", "starting_structure": "a calculated one from the Materials Project"}, "values": {"has_imaginary_modes": false, "highest_frequency_cm-1": 724, "optical_frequencies_at_gamma_cm-1": [139, 152, 160, 183, 192, 202, 221, 221, 221, 229, 230, 234, 240, 252, 259, 271, 272, 287, 303, 328, 355, 616, 628, 654, 664, 699, 724], "frequencies_at_zone_boundary_cm-1": {"q = (0, 0, 1/2)": [74, 74, 92, 92, 143, 143, 205, 205, 214, 214, 214, 214, 226, 226, 242, 242, 254, 254, 276, 276, 289, 289, 331, 331, 621, 621, 658, 658, 709, 709], "q = (1, 0, 1/2) ≡ (0, 1, 1/2)": [80, 80, 142, 142, 152, 152, 172, 172, 200, 200, 226, 226, 247, 247, 256, 256, 262, 262, 281, 281, 302, 302, 337, 337, 606, 606, 636, 636, 706, 706], "q = (1/2, 1/2, 0)": [101, 136, 168, 169, 175, 186, 205, 211, 227, 233, 234, 243, 245, 262, 286, 286, 292, 296, 298, 301, 311, 318, 345, 370, 621, 622, 643, 643, 699, 713], "q = (1, 0, 0) ≡ (0, 1, 0)": [106, 111, 115, 136, 142, 146, 148, 172, 174, 204, 222, 224, 243, 249, 251, 258, 259, 277, 283, 292, 295, 310, 337, 348, 597, 615, 635, 639, 702, 718], "q = (1/2, 1/2, 1/2)": [122, 122, 169, 169, 180, 180, 214, 214, 231, 231, 246, 246, 265, 265, 268, 268, 295, 295, 307, 307, 314, 314, 353, 353, 621, 621, 642, 642, 701, 701]}, "dispersion_cm-1": {"(ζ, 0, 0)": {"ζ = 0": [0, 0, 0, 139, 152, 160, 183, 192, 202, 221, 221, 221, 229, 230, 234, 240, 252, 259, 271, 272, 287, 303, 328, 355, 616, 628, 654, 664, 699, 724], "ζ = 1/2": [104, 136, 169, 172, 175, 184, 206, 208, 225, 226, 239, 242, 259, 259, 283, 287, 289, 291, 298, 299, 315, 320, 346, 371, 622, 624, 639, 644, 699, 712], "ζ = 1": [106, 111, 115, 136, 142, 146, 148, 172, 174, 204, 222, 224, 243, 249, 251, 258, 259, 277, 283, 292, 295, 310, 337, 348, 597, 615, 635, 639, 702, 718]}, "(0, ζ, 0)": {"ζ = 0": [0, 0, 0, 139, 152, 160, 183, 192, 202, 221, 221, 221, 229, 230, 234, 240, 252, 259, 271, 272, 287, 303, 328, 355, 616, 628, 654, 664, 699, 724], "ζ = 1/2": [57, 80, 94, 132, 141, 158, 167, 180, 198, 199, 226, 234, 235, 238, 239, 248, 254, 268, 272, 290, 290, 306, 328, 353, 609, 622, 643, 650, 701, 722], "ζ = 1": [106, 111, 115, 136, 142, 146, 148, 172, 174, 204, 222, 224, 243, 249, 251, 258, 259, 277, 283, 292, 295, 310, 337, 348, 597, 615, 635, 639, 702, 718]}, "(0, 0, ζ)": {"ζ = 0": [0, 0, 0, 139, 152, 160, 183, 192, 202, 221, 221, 221, 229, 230, 234, 240, 252, 259, 271, 272, 287, 303, 328, 355, 616, 628, 654, 664, 699, 724], "ζ = 1/4*": [36, 47, 82, 112, 132, 176, 182, 202, 206, 216, 220, 224, 225, 227, 236, 245, 250, 258, 268, 275, 286, 299, 326, 347, 617, 626, 655, 662, 701, 719], "ζ = 1/2": [74, 74, 92, 92, 143, 143, 205, 205, 214, 214, 214, 214, 226, 226, 242, 242, 254, 254, 276, 276, 289, 289, 331, 331, 621, 621, 658, 658, 709, 709]}}, "density_of_states": {"bin_width_cm-1": 40, "percent_of_modes": [0, 1, 5, 8, 10, 16, 18, 16, 6, 0, 0, 0, 0, 0, 0, 9, 4, 6, 0]}, "mean_frequency_cm-1": 317, "mean_frequency_by_element_cm-1": {"V": 252, "Ge": 210, "C": 619}, "debye_temperature_of_the_mean_frequency_K": 608, "widest_gap_cm-1": 226, "branch_groups": [{"branches": 24, "range_cm-1": [0, 371], "kinetic_energy_percent": {"V": 73, "Ge": 25}}, {"branches": 4, "range_cm-1": [597, 664], "kinetic_energy_percent": {"C": 92}}, {"branches": 2, "range_cm-1": [698, 724], "kinetic_energy_percent": {"C": 90, "V": 10}}], "zero_point_energy_meV_per_atom": 58.9, "vibrational_free_energy_meV_per_atom": {"50 K": 59, "100 K": 58, "200 K": 48, "298 K": 31, "600 K": -61, "1000 K": -239}, "vibrational_entropy_J_per_K_mol_atoms": {"50 K": 0.8, "100 K": 4.4, "200 K": 13.4, "298 K": 20.8, "600 K": 36.3, "1000 K": 48.6}, "isochoric_heat_capacity_J_per_K_mol_atoms": {"50 K": 2.3, "100 K": 8.9, "200 K": 16.8, "298 K": 20.2, "600 K": 23.5, "1000 K": 24.4}, "isochoric_specific_heat_at_298_K_J_per_g_K": 0.425, "mean_on_site_force_constant_N_per_m": {"V": 218, "Ge": 210, "C": 282}, "rms_displacement_along_one_axis_at_298_K_Å": {"V": 0.063, "Ge": 0.063, "C": 0.064}, "rms_displacement_along_one_axis_at_0_K_Å": {"V": 0.039, "Ge": 0.036, "C": 0.051}, "rms_displacement_by_axis_at_298_K_Å": {"V": {"a": 0.057, "b": 0.071, "c": 0.061}, "Ge": {"a": 0.064, "b": 0.063, "c": 0.06}, "C": {"a": 0.062, "b": 0.066, "c": 0.063}}}, "ground_state": {"method": "r²SCAN", "program": "dft", "energy_above_hull_meV_per_atom": 0, "magnetic_order": "none"}, "notes_on_the_results": {"notes": ["The zone's boundary is listed only where a wave doubles the cell. The softest mode there has 66% of its kinetic energy on V and 29% on Ge, and moves the atoms mostly along b."]}, "run_times": {"this_property": ["r²SCAN single point (10 atoms, 768 k-points): 31 s on 4 vCPUs (AMD EPYC).", "r²SCAN single point, 100 runs: from 26 s (10 atoms, 768 k-points) to 4.0 min (40 atoms, 192 k-points) on 16 vCPUs, summing to 3.4 h.", "phonopy, phonon spectrum and thermal properties from given force constants (10 atoms): 2 s on 4 vCPUs (Intel Xeon).", "phonopy, phonon density of states from given force constants (10 atoms): 1 s on 4 vCPUs (Intel Xeon).", "phonopy, phonon dispersion from given force constants (10 atoms): 1 s on 4 vCPUs (Intel Xeon).", "Together these used 54 vCPU-hours."]}}